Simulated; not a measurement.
{"series": "H that leaves one passivated site, to end in a back bond (at H99, a dangling bond on Ge, backed by two Ge and one O) in a stack of GeO₂ on Ge(001), by the charge", "what_changes": "the charge", "about": "These values are gathered from the members' own records, and the series may have further members that aren't given here. A pair of members is compared in the methods that have both. The methods disagree on it if two put it in opposite orders, each by more than any stated margin, and it's otherwise too close to tell if one is within that margin. Signs are counted likewise. A percentage is null where the mean size is within the margin. Agreement between methods doesn't show that they're right.", "quantities": [{"quantity": "the barrier from the start, in eV", "methods_and_checks": [{"for": ["−1"], "about": "Plane-wave PAW DFT, with waves that fade out about a cutoff of 510 eV and end at 561, the one k-point (¼, ¼, ¼) and 0.01 eV of Gaussian smearing. A learned potential proposed each route, and r²SCAN and HSE06 each relaxed its ends and its elastic band, unless a member's note says otherwise. The other hybrids are single points on HSE06's path, and the other functionals on r²SCAN's. Each member has its own lowest route, so the partner atoms can differ, as well as what the series changes. A route has a start and an end. Each is this route's own local minimum, with the reactants or the products side by side, and their lowest form can lie well under it. Against 10 measured activation energies of H₂'s reaction with dangling bonds and of the H's loss, with zero-point terms, HSE06 was 0.35 eV off on average (16% of their size). That missed our marks, but beat predicting no change between like cases. The others' mean misses were: HISS 0.36 eV (17%), r²SCAN 0.39 eV (18%). At the Si and Ge of a channel, its barriers counted from H₂ in the gas were on average 0.33 eV too low (21%), and its energies to free an H atom 0.48 eV too high (18%). Some of the measured barriers count from H₂ dissolved in the oxide, which could move that first error by 0.1 eV (6%) either way. Those are all in Si, SiGe, SiC or SiO₂, and no other material's, passivant's or step's energy was checked. For GeO₂ on Ge(001), the HSE06 barrier for holes from Ge into amorphous GeO₂, as a mean over its interfaces, is 0.64 eV (16%) under the median of 3 laboratories' measurements, which span 0.9 eV. "}, {"for": ["no added charge"], "about": "Plane-wave PAW DFT, with waves that fade out about a cutoff of 510 eV and end at 561, the one k-point (¼, ¼, ¼) and 0.01 eV of Gaussian smearing. A learned potential proposed each route, and r²SCAN and HSE06 each relaxed its ends and its elastic band, unless a member's note says otherwise. The other hybrids are single points on HSE06's path, and the other functionals on r²SCAN's. Each member has its own lowest route, so the partner atoms can differ, as well as what the series changes. A route has a start and an end. Each is this route's own local minimum, with the reactants or the products side by side, and their lowest form can lie well under it. Against 10 measured activation energies of H₂'s reaction with dangling bonds and of the H's loss, with zero-point terms, HSE06 was 0.35 eV off on average (16% of their size). That missed our marks, but beat predicting no change between like cases. The others' mean misses were: HISS 0.36 eV (17%), r²SCAN 0.39 eV (18%). At the Si and Ge of a channel, its barriers counted from H₂ in the gas were on average 0.33 eV too low (21%), and its energies to free an H atom 0.48 eV too high (18%). Some of the measured barriers count from H₂ dissolved in the oxide, which could move that first error by 0.1 eV (6%) either way. Those are all in Si, SiGe, SiC or SiO₂, and no other material's, passivant's or step's energy was checked."}], "members": [{"member": "−1", "note": "It breaks Ge88–Ge91. It forms Ge88–H194. The hybrids' values are single points on r²SCAN's path. In HSE06, HISS and r²SCAN throughout the step a carrier stays in the stack's own bands, or on atoms further from the site, so the reacting atoms have another charge than the cell's, and the energies have no correction.", "HSE06": 1.42, "HISS": 1.64, "r²SCAN": 1.32}, {"member": "no added charge", "note": "It breaks Ge88–Ge91 and Ge91–H194. It forms Ge88–H194. In HSE06 H194 ends on Ge88 alone, and not midway in a bond. The two paths differ in whether Ge91–H194 changes, so some of the functionals' spread may come from that.", "HSE06": 1.4, "HISS": 1.62, "r²SCAN": 1.29, "RPBE": 1.1}], "agreement": {"margin": 0.05, "all methods": {"on_each_member's_sign": {"agree": 2, "disagree": 0}, "on_each_pair's_order": {"agree": 0, "disagree": 0, "too_close_to_tell": 1}}, "HISS against HSE06": {"on_each_member's_sign": {"agree": 2, "disagree": 0}, "on_each_pair's_order": {"agree": 0, "disagree": 0, "too_close_to_tell": 1}, "mean_difference": 0.22, "mean_absolute_difference_as_percent_of_the_mean_size": 15.6, "mean_absolute_difference_in_changes_between_members_as_percent_of_their_mean_size": null}, "r²SCAN against HSE06": {"on_each_member's_sign": {"agree": 2, "disagree": 0}, "on_each_pair's_order": {"agree": 0, "disagree": 0, "too_close_to_tell": 1}, "mean_difference": -0.105, "mean_absolute_difference_as_percent_of_the_mean_size": 7.4, "mean_absolute_difference_in_changes_between_members_as_percent_of_their_mean_size": null}}}, {"quantity": "the reverse barrier, in eV", "methods_and_checks": [{"for": ["−1"], "about": "Plane-wave PAW DFT, with waves that fade out about a cutoff of 510 eV and end at 561, the one k-point (¼, ¼, ¼) and 0.01 eV of Gaussian smearing. A learned potential proposed each route, and r²SCAN and HSE06 each relaxed its ends and its elastic band, unless a member's note says otherwise. The other hybrids are single points on HSE06's path, and the other functionals on r²SCAN's. Each member has its own lowest route, so the partner atoms can differ, as well as what the series changes. A route has a start and an end. Each is this route's own local minimum, with the reactants or the products side by side, and their lowest form can lie well under it. Against 10 measured activation energies of H₂'s reaction with dangling bonds and of the H's loss, with zero-point terms, HSE06 was 0.35 eV off on average (16% of their size). That missed our marks, but beat predicting no change between like cases. The others' mean misses were: HISS 0.36 eV (17%), r²SCAN 0.39 eV (18%). At the Si and Ge of a channel, its barriers counted from H₂ in the gas were on average 0.33 eV too low (21%), and its energies to free an H atom 0.48 eV too high (18%). Some of the measured barriers count from H₂ dissolved in the oxide, which could move that first error by 0.1 eV (6%) either way. Those are all in Si, SiGe, SiC or SiO₂, and no other material's, passivant's or step's energy was checked. For GeO₂ on Ge(001), the HSE06 barrier for holes from Ge into amorphous GeO₂, as a mean over its interfaces, is 0.64 eV (16%) under the median of 3 laboratories' measurements, which span 0.9 eV. "}, {"for": ["no added charge"], "about": "Plane-wave PAW DFT, with waves that fade out about a cutoff of 510 eV and end at 561, the one k-point (¼, ¼, ¼) and 0.01 eV of Gaussian smearing. A learned potential proposed each route, and r²SCAN and HSE06 each relaxed its ends and its elastic band, unless a member's note says otherwise. The other hybrids are single points on HSE06's path, and the other functionals on r²SCAN's. Each member has its own lowest route, so the partner atoms can differ, as well as what the series changes. A route has a start and an end. Each is this route's own local minimum, with the reactants or the products side by side, and their lowest form can lie well under it. Against 10 measured activation energies of H₂'s reaction with dangling bonds and of the H's loss, with zero-point terms, HSE06 was 0.35 eV off on average (16% of their size). That missed our marks, but beat predicting no change between like cases. The others' mean misses were: HISS 0.36 eV (17%), r²SCAN 0.39 eV (18%). At the Si and Ge of a channel, its barriers counted from H₂ in the gas were on average 0.33 eV too low (21%), and its energies to free an H atom 0.48 eV too high (18%). Some of the measured barriers count from H₂ dissolved in the oxide, which could move that first error by 0.1 eV (6%) either way. Those are all in Si, SiGe, SiC or SiO₂, and no other material's, passivant's or step's energy was checked."}], "members": [{"member": "−1", "note": "It breaks Ge88–Ge91. It forms Ge88–H194. The hybrids' values are single points on r²SCAN's path. In HSE06, HISS and r²SCAN throughout the step a carrier stays in the stack's own bands, or on atoms further from the site, so the reacting atoms have another charge than the cell's, and the energies have no correction.", "HSE06": 0.61, "HISS": 0.7, "r²SCAN": 0.58}, {"member": "no added charge", "note": "It breaks Ge88–Ge91 and Ge91–H194. It forms Ge88–H194. In HSE06 H194 ends on Ge88 alone, and not midway in a bond. The two paths differ in whether Ge91–H194 changes, so some of the functionals' spread may come from that.", "HSE06": 0.61, "HISS": 0.7, "r²SCAN": 0.57, "RPBE": 0.53}], "agreement": {"margin": 0.05, "all methods": {"on_each_member's_sign": {"agree": 2, "disagree": 0}, "on_each_pair's_order": {"agree": 0, "disagree": 0, "too_close_to_tell": 1}}, "HISS against HSE06": {"on_each_member's_sign": {"agree": 2, "disagree": 0}, "on_each_pair's_order": {"agree": 0, "disagree": 0, "too_close_to_tell": 1}, "mean_difference": 0.09, "mean_absolute_difference_as_percent_of_the_mean_size": 14.8, "mean_absolute_difference_in_changes_between_members_as_percent_of_their_mean_size": null}, "r²SCAN against HSE06": {"on_each_member's_sign": {"agree": 2, "disagree": 0}, "on_each_pair's_order": {"agree": 0, "disagree": 0, "too_close_to_tell": 1}, "mean_difference": -0.035, "mean_absolute_difference_as_percent_of_the_mean_size": 5.7, "mean_absolute_difference_in_changes_between_members_as_percent_of_their_mean_size": null}}}, {"quantity": "the reaction energy, in eV", "methods_and_checks": [{"for": ["−1"], "about": "Plane-wave PAW DFT, with waves that fade out about a cutoff of 510 eV and end at 561, the one k-point (¼, ¼, ¼) and 0.01 eV of Gaussian smearing. A learned potential proposed each route, and r²SCAN and HSE06 each relaxed its ends and its elastic band, unless a member's note says otherwise. The other hybrids are single points on HSE06's path, and the other functionals on r²SCAN's. Each member has its own lowest route, so the partner atoms can differ, as well as what the series changes. A route has a start and an end. Each is this route's own local minimum, with the reactants or the products side by side, and their lowest form can lie well under it. Against 10 measured activation energies of H₂'s reaction with dangling bonds and of the H's loss, with zero-point terms, HSE06 was 0.35 eV off on average (16% of their size). That missed our marks, but beat predicting no change between like cases. The others' mean misses were: HISS 0.36 eV (17%), r²SCAN 0.39 eV (18%). At the Si and Ge of a channel, its barriers counted from H₂ in the gas were on average 0.33 eV too low (21%), and its energies to free an H atom 0.48 eV too high (18%). Some of the measured barriers count from H₂ dissolved in the oxide, which could move that first error by 0.1 eV (6%) either way. Those are all in Si, SiGe, SiC or SiO₂, and no other material's, passivant's or step's energy was checked. For GeO₂ on Ge(001), the HSE06 barrier for holes from Ge into amorphous GeO₂, as a mean over its interfaces, is 0.64 eV (16%) under the median of 3 laboratories' measurements, which span 0.9 eV. "}, {"for": ["no added charge"], "about": "Plane-wave PAW DFT, with waves that fade out about a cutoff of 510 eV and end at 561, the one k-point (¼, ¼, ¼) and 0.01 eV of Gaussian smearing. A learned potential proposed each route, and r²SCAN and HSE06 each relaxed its ends and its elastic band, unless a member's note says otherwise. The other hybrids are single points on HSE06's path, and the other functionals on r²SCAN's. Each member has its own lowest route, so the partner atoms can differ, as well as what the series changes. A route has a start and an end. Each is this route's own local minimum, with the reactants or the products side by side, and their lowest form can lie well under it. Against 10 measured activation energies of H₂'s reaction with dangling bonds and of the H's loss, with zero-point terms, HSE06 was 0.35 eV off on average (16% of their size). That missed our marks, but beat predicting no change between like cases. The others' mean misses were: HISS 0.36 eV (17%), r²SCAN 0.39 eV (18%). At the Si and Ge of a channel, its barriers counted from H₂ in the gas were on average 0.33 eV too low (21%), and its energies to free an H atom 0.48 eV too high (18%). Some of the measured barriers count from H₂ dissolved in the oxide, which could move that first error by 0.1 eV (6%) either way. Those are all in Si, SiGe, SiC or SiO₂, and no other material's, passivant's or step's energy was checked."}], "members": [{"member": "−1", "note": "It breaks Ge88–Ge91. It forms Ge88–H194. The hybrids' values are single points on r²SCAN's path. In HSE06, HISS and r²SCAN throughout the step a carrier stays in the stack's own bands, or on atoms further from the site, so the reacting atoms have another charge than the cell's, and the energies have no correction.", "HSE06": 0.81, "HISS": 0.94, "r²SCAN": 0.74}, {"member": "no added charge", "note": "It breaks Ge88–Ge91 and Ge91–H194. It forms Ge88–H194. In HSE06 H194 ends on Ge88 alone, and not midway in a bond. The two paths differ in whether Ge91–H194 changes, so some of the functionals' spread may come from that.", "HSE06": 0.78, "HISS": 0.92, "r²SCAN": 0.72, "RPBE": 0.56}], "agreement": {"margin": 0.05, "all methods": {"on_each_member's_sign": {"agree": 2, "disagree": 0}, "on_each_pair's_order": {"agree": 0, "disagree": 0, "too_close_to_tell": 1}}, "HISS against HSE06": {"on_each_member's_sign": {"agree": 2, "disagree": 0}, "on_each_pair's_order": {"agree": 0, "disagree": 0, "too_close_to_tell": 1}, "mean_difference": 0.135, "mean_absolute_difference_as_percent_of_the_mean_size": 17.0, "mean_absolute_difference_in_changes_between_members_as_percent_of_their_mean_size": null}, "r²SCAN against HSE06": {"on_each_member's_sign": {"agree": 2, "disagree": 0}, "on_each_pair's_order": {"agree": 0, "disagree": 0, "too_close_to_tell": 1}, "mean_difference": -0.065, "mean_absolute_difference_as_percent_of_the_mean_size": 8.2, "mean_absolute_difference_in_changes_between_members_as_percent_of_their_mean_size": null}}}]}